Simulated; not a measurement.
{"formula": "Cs2HF", "space_group": "R-3m", "property": "spin–orbit splittings at the band edges", "method": {"name": "r²SCAN with spin–orbit coupling", "program": "dft", "known_error": "In our tests on 11 semiconductors with no atom heavier than tellurium, r²SCAN's split-off energies were typically 5% under the measured ones (in Carrier and Wei, arXiv:cond-mat/0403409), while its gaps are usually too narrow, and its spin splittings have had only one test against measurement (Sakano et al., arXiv:1205.3005)."}, "notes": ["The bands, and so the gap, were made self-consistent with spin–orbit coupling, with no atom moved.", "The crystal has an inversion, which with time reversal keeps every level twofold, so no band's spins are split.", "Coordinates of k are in the reciprocal axes of the conventional cell.", "The remaining notes are on the crystal's structure and ground state.", "The gap in r²SCAN+rVV10 is typically 20 to 30% too narrow, by our tests."], "values": {"r²SCAN_gap_without_the_coupling_eV": 3.76, "r²SCAN_gap_with_the_coupling_eV": 3.76, "valence_top_at": "near k = (0.31, 0.31, 1.46)", "conduction_bottom_at": "zone-boundary point k = (0, 0, 1.5)", "valence_spin_splitting_meV": 0, "valence_spin_splitting_coefficient_α_eV_Å": 0, "conduction_spin_splitting_meV": 0, "conduction_spin_splitting_coefficient_α_eV_Å": 0}, "structure": {"cell": {"a": 4.302, "c": 21.257}, "sites": [["Cs", "6c", 0, 0, 0.2453], ["H", "3a", 0, 0, 0], ["F", "3b", 0, 0, 0.5]], "relaxed_in": "r²SCAN+rVV10", "starting_structure": "a calculated one from the Alexandria database"}, "ground_state": {"method": "r²SCAN+rVV10", "program": "dft", "energy_above_hull_meV_per_atom": 7, "magnetic_order": "none"}, "notes_on_the_results": {"notes": ["Without the coupling, neither edge is a threefold level that lies clear of the other bands, so no split-off energy is given."]}, "run_times": {"this_property": ["r²SCAN single point, 2 runs (4 atoms): 3 s (108 k-points) and 7 s (392 k-points) on 4 vCPUs.", "r²SCAN single point with band energies, 2 runs (4 atoms, 108 k-points): 3 s (bands at 53 k-points) and 4 s (bands at 69 k-points) on 4 vCPUs (AMD EPYC).", "r²SCAN+SOC single point with band energies (4 atoms, 108 k-points, with a search for the band edges over many further k-points): 6 s on 16 vCPUs (Intel Xeon).", "Together these used 2.7 vCPU-minutes."]}}